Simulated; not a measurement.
{"formula": "SrZn2Sb2", "space_group": "P-3m1", "property": "point defect", "of": {"defect": "Li on Sr's site"}, "method": {"name": "HSE06 supercell at one k-point, with the atoms held where r²SCAN+rVV10 left them after a search in PBEsol, and corrected for its size", "program": "VASP 6.6.1, with our DFT code for the band gap and the permittivities, and pydefect 0.10.1 for the correction", "known_error": "Only two deep acceptors' levels were checked, which were 0.06 and 0.13 eV deeper than measured; those tests had no host whose gap r²SCAN closes."}, "notes": ["Charges from +1 to −1 were calculated, in a supercell of 50 atoms whose images lie 10.9 Å apart. There, at one mean-value k-point, away from Γ, VASP relaxed eight defect structures with PBEsol, and then, with r²SCAN+rVV10, the best at each charge that the defect held. A relaxation stops, often at its first step in the second functional, once it is predicted to gain under 4 meV more in the first or 8 meV in the second, and that gain is counted. One that runs out of steps may have up to 50 meV left. The size correction (after Kumagai and Oba) uses a static permittivity of 18 to 21 by axis, from our DFT code's perturbation theory with r²SCAN. That functional gives this crystal next to no gap, so the permittivity is a rough one, from a coarse k-mesh that avoids the points of high symmetry.", "A shallow level's depth isn't the hybrid's own, since the model takes its mass and permittivity from the study in r²SCAN."], "caution": "Some of these results are doubtful; see the notes after them.", "structure": {"cell": {"a": 4.486, "c": 7.684}, "sites": [["Sr", "1a", 0, 0, 0], ["Zn", "2d", "1/3", "2/3", 0.3669], ["Sb", "2d", "1/3", "2/3", 0.729]], "relaxed_in": "r²SCAN+rVV10", "starting_structure": "a measured one from the Crystallography Open Database"}, "values": {"host_band_gap_eV": 0.38, "stable_charges": [0, -1], "transition_levels": [{"charges": "0/-1", "above_valence_band_eV": 0.01, "below_conduction_band_eV": 0.36, "kind": "shallow acceptor"}]}, "ground_state": {"method": "r²SCAN+rVV10", "program": "our DFT code", "energy_above_hull_meV_per_atom": 0, "magnetic_order": "none"}, "notes_on_the_results": {"notes": ["VASP then ran HSE06 on two of the defect's structures and on the perfect cell, with the atoms held. Those are the states that were stable in r²SCAN or might become so, and the hybrid hasn't tested any other charge. The valence-band top is the perfect cell's highest level, moved by r²SCAN's step from its k-point to the true top, and the gap of 0.4 eV is HSE06's by our DFT code. Spin–orbit coupling is left out, and may narrow that gap by up to a few tenths of an eV.", "As the Fermi level rises through the gap, the defect's charge goes from 0 to −1. (0/−1) is shallow: no deeper state of its hole was found, and a hydrogen-like model with a calculated band mass of 0.33 free-electron masses binds it by roughly 0.013 eV. No positive state was found to be stable in the gap.", "Counting from the valence-band top, the study from r²SCAN+rVV10's energies, in the same gap, has (0/−1) shallow, about 0.013 eV from the valence-band top by a hydrogen-like model.", "At a charge of −1, it has 6 Sb at 3.18 to 3.27 Å and 6 Zn at 3.83 to 3.88 Å, where Sr had 6 Sb at 3.32 Å and 6 Zn at 3.83 Å.", "In HSE06 some of the charge is in a band at a charge of 0, so that state is left out.", "These further numbers aren't settled. A state at a charge of 0 isn't counted, since some of the charge is in a band. If it is counted, then by HSE06's own states, at 0 and −1, (0/−1) lies 0.06 eV inside the valence band. The energy of so spread a hole depends on the cell. At its one k-point, the perfect crystal's highest filled level lies 0.30 eV below the valence-band top, and the hole gains up to 0.10 eV by exchange with itself.", "With so narrow a gap in r²SCAN the bands are far from parabolic, so the band mass is rough, and so is a shallow level's depth. Only the nearest neighbours are listed, so longer bonds may be left out.", "In r²SCAN+rVV10 the crystal's bands meet or nearly do, so its step to the valence-band top is rough.", "The remaining notes are on the crystal's structure and ground state.", "Learned potentials relaxed some other structures of this formula and put them higher, and DFT didn't calculate them, so one may still be lower.", "The ground state's bands, in r²SCAN+rVV10, touch or overlap only slightly, and that functional can close a real gap."]}, "run_times": {"this_property": ["Our DFT code, r²SCAN single point, 2 runs (5 atoms): 6 s (75 k-points) and 9 s (847 k-points) on 4 vCPUs (AMD EPYC).", "Our DFT code, r²SCAN single point with band energies, 2 runs (5 atoms, 375 k-points): 7 s (bands at 9 k-points) and 15 s (bands at 203 k-points) on 4 vCPUs (AMD EPYC).", "Our DFT code, r²SCAN single point with band energies (5 atoms, 375 k-points, bands at 679 k-points): 8 s on 16 vCPUs (AMD EPYC).", "Our DFT code, HSE06 single point with band energies, 4 runs (5 atoms, 144 k-points): from 32 s (bands at 1 k-point) to 52 s (bands at 4 k-points) on 16 vCPUs (AMD EPYC), summing to 3.0 min.", "Our DFT code, r²SCAN single point with band energies (5 atoms, 196 k-points, bands at 4 k-points): 6 s on 4 vCPUs (AMD EPYC).", "Our DFT code, r²SCAN DFPT permittivity and Born charges with their ground state (5 atoms, 75 k-points): 2.4 min on 4 vCPUs (AMD EPYC).", "Our DFT code, r²SCAN DFPT Γ-point phonons with their ground state (5 atoms, 75 k-points): 4.7 min on 4 vCPUs (AMD EPYC).", "pydefect, finite-size charge corrections, 8 runs: 2 to 3 s each on 4 vCPUs (AMD EPYC), summing to 18 s.", "Its runs, timed or not, include those on the perfect crystal, and the semilocal search for the defect's structures."]}}